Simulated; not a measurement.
{"formula": "CoNiSi4", "space_group": "P4/mmm", "property": "shifts of the vibrations at Γ with pressure", "method": {"name": "harmonic modes at Γ, from force constants by perturbation theory in r²SCAN, in cells with 2% less and more volume, with the shape and atoms relaxed", "program": "The DFT code, with our own scripts for the modes and their slopes", "known_error": "In our only test on a metal, Sb, the slope was nearly twice the measured one, while in 14 insulators without moments, half of 62 measured slopes, all under 10 cm⁻¹ per GPa, were met within 0.4."}, "notes": ["A Grüneisen parameter is −d ln ν/d ln V, and a slope is that times the frequency over the bulk modulus, both at zero pressure and 0 K.", "In our tests, two codes' Grüneisen parameters differed by up to 0.15 for lines above 170 cm⁻¹, and mostly by up to 0.4 for those from 90 to 150, and none under 90 was compared.", "The k-points can move a metal's low modes far: in our tests a denser mesh raised one by half in one metal, and made a large imaginary one real in another."], "caution": "Some of these results are doubtful; see the notes after them.", "values": {"highest_mode_slope_cm-1_per_GPa": 4.0, "highest_mode_gruneisen_parameter": 1.71, "least_gruneisen_parameter_of_modes_from_50_cm-1": 1.46, "modes": [{"frequency_cm-1": 194, "symmetry": "Eu", "allowed_in": "infrared", "gruneisen_parameter": 1.52, "slope_cm-1_per_GPa": 1.6, "kinetic_energy_and_motion": "Ni 45%, Co 35%, Si 20%"}, {"frequency_cm-1": 279, "symmetry": "Eg", "allowed_in": "Raman", "gruneisen_parameter": 1.59, "slope_cm-1_per_GPa": 2.4, "kinetic_energy_and_motion": "Si 100%"}, {"frequency_cm-1": 283, "symmetry": "B2u", "allowed_in": "neither Raman nor infrared", "gruneisen_parameter": 1.46, "slope_cm-1_per_GPa": 2.2, "kinetic_energy_and_motion": "Si 100%"}, {"frequency_cm-1": 294, "symmetry": "A2u", "allowed_in": "infrared", "gruneisen_parameter": 1.75, "slope_cm-1_per_GPa": 2.7, "kinetic_energy_and_motion": "Ni 62%, Co 36%; stretches Ni–Si"}, {"frequency_cm-1": 345, "symmetry": "Eu", "allowed_in": "infrared", "gruneisen_parameter": 1.92, "slope_cm-1_per_GPa": 3.5, "kinetic_energy_and_motion": "Si 52%, Co 24%, Ni 23%; stretches Ni–Si and Co–Si"}, {"frequency_cm-1": 346, "symmetry": "A2u", "allowed_in": "infrared", "gruneisen_parameter": 1.89, "slope_cm-1_per_GPa": 3.5, "kinetic_energy_and_motion": "Si 49%, Co 38%; stretches Co–Si and Ni–Si"}, {"frequency_cm-1": 348, "symmetry": "Eg", "allowed_in": "Raman", "gruneisen_parameter": 1.86, "slope_cm-1_per_GPa": 3.5, "kinetic_energy_and_motion": "Si 100%"}, {"frequency_cm-1": 349, "symmetry": "B1g", "allowed_in": "Raman", "gruneisen_parameter": 1.84, "slope_cm-1_per_GPa": 3.4, "kinetic_energy_and_motion": "Si 100%"}, {"frequency_cm-1": 405, "symmetry": "Eu", "allowed_in": "infrared", "gruneisen_parameter": 2.0, "slope_cm-1_per_GPa": 4.3, "kinetic_energy_and_motion": "Si 79%, Co 15%; stretches Co–Si"}, {"frequency_cm-1": 438, "symmetry": "A1g", "allowed_in": "Raman", "gruneisen_parameter": 1.71, "slope_cm-1_per_GPa": 4.0, "kinetic_energy_and_motion": "Si 100%"}], "bulk_modulus_GPa": 188, "percent_change_of_axes_for_1_percent_of_volume": {"a": 0.33, "c": 0.33}}, "structure": {"cell": {"a": 3.773, "c": 5.33}, "sites": [["Co", "1a", 0, 0, 0], ["Ni", "1d", 0.5, 0.5, 0.5], ["Si", "4i", 0, 0.5, 0.2458]], "relaxed_in": "r²SCAN", "starting_structure": "an ordered model of a disordered alloy, made by putting other elements into a structure from the Materials Project or the Crystallography Open Database and relaxing it with the learned potential PET-OMat"}, "ground_state": {"method": "r²SCAN", "program": "dft", "energy_above_hull_meV_per_atom": 0, "magnetic_order": "none"}, "notes_on_the_results": {"notes": ["If it's really a metal, free electrons largely hide the infrared lines.", "A separate calculation of its harmonic spectrum, by frozen waves, found no imaginary mode at its own wavevectors."]}, "run_times": {"this_property": ["r²SCAN relaxation in a fixed cell, 7 runs (6 atoms, 1,134 k-points): from 4 s to 6 s (both of those: 1 step) on 16 vCPUs (AMD EPYC), summing to 37 s.", "r²SCAN DFPT Γ-point phonons with their ground state, 3 runs (6 atoms, 1,134 k-points): 1.9 to 2.3 min each on 16 vCPUs (AMD EPYC), summing to 6.4 min.", "Together these used 1.9 vCPU-hours."]}}